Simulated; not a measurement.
{"formula": "Ti3Ni4Sb4", "space_group": "I-42m", "property": "band gap", "method": {"name": "HSE06, without phonons or spin–orbit coupling, but for the values that name the coupling", "program": "dft", "known_error": "In our tests on eight compounds of Cr, Fe, Co or Ni without moments, HSE06's gap was always wider than the measured one, by 0.5 to 2.3 eV, about as much as it lay above plain r²SCAN's."}, "notes": ["The change that spin–orbit coupling makes to the gap is from HSE06 made self-consistent with it.", "Coordinates of k are in the reciprocal axes of the conventional cell."], "values": {"band_gap_eV": 0.82, "gap_type": "indirect", "valence_top_at": "zone-boundary point k = (0.5, 0.5, 0)", "conduction_bottom_at": "zone-boundary point k = (0, 0, 1)", "least_direct_gap_eV": 1.21, "least_direct_gap_at": "Γ", "band_gap_with_spin_orbit_eV": 0.8, "least_direct_gap_with_spin_orbit_eV": 1.19}, "structure": {"cell": {"a": 5.878, "c": 11.621}, "sites": [["Ti", "2a", 0, 0, 0], ["Ti", "4d", 0, 0.5, 0.25], ["Ni", "8i", 0.236, 0.236, 0.1295], ["Sb", "4c", 0, 0.5, 0], ["Sb", "4e", 0, 0, 0.2641]], "relaxed_in": "r²SCAN", "starting_structure": "a calculated one from the Open Quantum Materials Database"}, "ground_state": {"method": "r²SCAN", "program": "dft", "energy_above_hull_meV_per_atom": 0, "band_gap_eV": 0.72, "band_gap_with_spin_orbit_eV": 0.7, "magnetic_order": "none"}, "run_times": {"this_property": ["HSE06 single point with band energies (11 atoms, 75 k-points, bands at 5 k-points): 51 s on 16 vCPUs (AMD EPYC).", "HSE06 single point (11 atoms, 16 k-points): 17 s on 16 vCPUs (AMD EPYC).", "HSE06+SOC single point (11 atoms, 16 k-points): 59 s on 16 vCPUs (AMD EPYC).", "Together these used 34 vCPU-minutes."]}}